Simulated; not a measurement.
{"formula": "BaSrTi2O6", "space_group": "I4mm", "property": "a calculation that gave no result", "of": {"calculation": "a search for hops in a learned potential", "settings": {"ion": "O", "by": "interstitial"}}, "method": {"name": "a search for hops in a learned potential, for the crystal as relaxed in r²SCAN", "program": "UPET 0.3.1, and the DFT code"}, "notes": ["The remaining notes are on the crystal's structure and ground state.", "The gap in r²SCAN is typically 20 to 30% too narrow, by our tests."], "structure": {"cell": {"a": 5.574, "c": 8.021}, "sites": [["Ba", "2a", 0, 0, 0], ["Sr", "2a", 0, 0, 0.4944], ["Ti", "4b", 0, 0.5, 0.2428], ["O", "4b", 0, 0.5, 0.0125], ["O", "8c", 0.2489, 0.2489, 0.2593]], "relaxed_in": "r²SCAN", "starting_structure": "an ordered model of a disordered alloy, made by putting other elements into a structure from the Materials Project or the Crystallography Open Database and relaxing it with the learned potential PET-OMat"}, "ground_state": {"method": "r²SCAN", "program": "dft", "energy_above_hull_meV_per_atom": 10, "magnetic_order": "none"}, "notes_on_the_results": {"notes": ["No barrier is given for interstitial O, since the search in the learned potential failed to reach the saddle of a hop that may decide the barrier, and a second search, in PET-OMat, gave no sound path either. So DFT had no sound path to calculate. The search ran in the learned potential PET-MAD, in a supercell of 80 atoms that repeats every 11.1 Å, with the crystal's lattice held. The interstitial and its saddles were then relaxed again in a cell of 320 atoms (15.8 Å), whose energies are given. The potential has no notion of charge. In PET-MAD the perfect supercell is slightly unstable: relaxed from small random shifts, its atoms end up to 0.06 Å from their sites, and its energy falls by 0.5 meV per atom, or 0.04 eV in all. The hops are those of the distorted supercell, with one of each kind standing for the rest. The interstitial can rest in several forms. Form A is at (0.11, 0.46, 0.06), with 1 Ti at 1.95 Å and 1 O at 1.44 Å. Form B, which is 0.01 eV higher, is at (0.04, 0.40, 0.46), with 1 Ti at 1.98 Å and 1 O at 1.44 Å. Form C, which is 0.16 eV higher, is at (0.17, 0.28, 0.35), with 1 Ti at 1.92 Å and 1 O at 1.44 Å. Form D, which is 0.16 eV higher, is at (0.29, 0.37, 0.23), with 1 Ti at 1.96 Å and 1 O at 1.45 Å. Energies are counted from the interstitial's lowest form. The interstitial's lowest hops are one from form A to form B, of 0.73 Å, with its saddle at 0.01 eV; one from form A to form C, in which 2 atoms move together, by 2.16 and 0.88 Å, at 0.33 eV (0.17 in the smaller cell); one from form B to form B, of 0.72 Å, at 0.34 eV; one from form A to form C, in which 2 atoms move together, by 2.82 and 0.88 Å, at 0.89 eV; another from form A to form B, of 0.73 Å, at 0.90 eV. Of 40 candidate hops, 13 were followed to a saddle. As the potential relaxes them, without DFT, the hops that it followed to a saddle cross the crystal in the ab plane at 0.89 eV, which is at best an upper limit. That figure doesn't count as a value. As the potential relaxes it, a form of the interstitial has equivalent places 0.5 Å apart, which the search counts as one. No saddle was sought for the step between them, so if the path needs that step, the barrier may be higher. Halfway along, and roughly relaxed by the potential in the smaller cell, one hop whose saddle wasn't reached lies at 0.22 eV. The search broke down there, so that is no result. Its band had its highest image at 5.87 eV when given up, which is no result either. The search was then repeated with PET-OMat as the potential. As the potential relaxes them, without DFT, the hops that it followed to a saddle cross the crystal in the ab plane at 0.54 eV, which is at best an upper limit. That figure doesn't count as a value. As the potential relaxes it, a form of the interstitial has equivalent places 0.6 Å apart, which the search counts as one. No saddle was sought for the step between them, so if the path needs that step, the barrier may be higher. Halfway along, and roughly relaxed by the potential in the smaller cell, 2 hops whose saddles weren't reached lie at 0.17 eV and 0.23 eV. The search broke down there, so that is no result. Their bands had their highest images at 8.27 eV and 10.47 eV when given up, which is no result either. Every barrier, place, length and energy here, but the perfect crystal's, comes from structures that the learned potential relaxed and DFT didn't. Fixed settings of the search for hops, unless a run says otherwise: BFGS relaxes the defect's forms to 0.015 eV/Å or for 150 steps, whichever comes first. A band starts with 5 to 9 images between its ends, and has springs of 1 eV/Å² and the improved tangent. FIRE moves it to 0.3 eV/Å or for 25 steps, and then, with its top image climbing and looser limits for the others, to 0.04 eV/Å or for 80 steps. A band that passes a resting place is split there. A top image that hasn't settled is then moved on its own, by BFGS. A hop is given up if its ends relax to other places, if over 0.12 eV/Å is left on its top image, or if an atom jumps over 2.2 Å between images. In a larger cell BFGS relaxes each form and saddle to 0.01 eV/Å or for 110 steps, with a saddle kept from moving along its band. Any band still running 120 minutes into the search is stopped, and so is any relaxation at 180 minutes. Within one search, any second potential only recalculates the energies, with no atom moved, and its figures aren't given here."]}, "run_times": {"this_calculation": ["The learned potential PET-MAD, relaxations and nudged elastic bands for an interstitial's hops (81 atoms, at least 13 paths, minima and saddles relaxed again with 321 atoms): 2.1 h on 16 vCPUs (Intel Xeon).", "The learned potential PET-OMat, relaxations and nudged elastic bands for an interstitial's hops (81 atoms, at least 17 paths, minima and saddles relaxed again with 321 atoms): 41 min on 16 vCPUs (AMD EPYC).", "Together these used 44 vCPU-hours."]}}